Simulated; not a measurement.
{"formula": "TlInPaCl6", "space_group": "P-31c", "property": "orbital make-up of the electronic states", "method": {"name": "r²SCAN+rVV10, with Löwdin's projections of the states", "program": "our DFT code", "known_error": "In our tests on 61 crystals, our DFT code and VASP agreed within 0.05 eV on a centre and 1 point on a share nine times in ten, but another choice of orbitals often changes a share by 10 to 60% of itself, and typically moves a centre by 0.1 eV, or by 0.3 for an early metal's d and 0.7 for a metal's p."}, "notes": ["Our DFT code projects the states on free atoms' orbitals, made orthogonal by Löwdin's method, and our own script averages over energy, so counts and shares are approximate.", "A shell's centre is the mean energy of the middle 80% of its filled states, over all its element's atoms, and its marks are the means around their 10% and 90% points. Its count includes its share of the bonds, so a formally empty shell has one too.", "Energies are from the valence-band top, and states are counted down to −12 eV, or −17 for Tl 6s, Tl 6p, In 5s, In 5p, Pa 6d and Cl 3p. A shell may have gaps between its marks, so its centre is a mean and needn't be a level. Weight in a distant band can pull a mark far out, and the centre too.", "In reality the 5f states of Pa are much changed by spin–orbit coupling and by correlation, which are left out, so their figures are only a rough guide.", "The shares of the highest filled and the lowest empty state are means over any states that are degenerate with them. Those within 0.3 eV can differ, since a flatter band nearby can outweigh that state.", "The rest of the states lies in shells that aren't named, such as most elements' outer s, or in no orbital, as between the atoms. Most metals' empty p shells aren't projected on, so their neighbours' counts and shares take in part of that weight.", "The d shell of Pa is wide enough to take in part of the neighbours' states, so its weight in the filled states can be too high.", "These states are calculated without spin–orbit coupling, which would split In 5p and Tl 6p.", "The remaining notes are on the crystal's structure and ground state.", "Few compounds of Pa have been made, so a missing competing phase is likelier than usual.", "A partly filled 5f shell has several states in r²SCAN, and a calculation can end in one that is up to 0.1 eV per atom above the lowest, with another gap and another ranking of the magnetic orders.", "r²SCAN puts the filled 5f levels of protactinium too high and the empty ones too low, so the real gap may be much wider than r²SCAN's, as it was by 1.5 to 2 eV in our tests of three dioxides.", "With spin–orbit coupling a gap in r²SCAN+rVV10 is usually too narrow, so it needn't be nearer the real one than the gap without.", "r²SCAN+rVV10 can choose the wrong magnetic order, or give one to a crystal that really has none."], "caution": "The crystal's structure or ground state is in some doubt; see the notes after the results.", "structure": {"cell": {"a": 7.775, "c": 11.642}, "sites": [["Tl", "2b", 0, 0, 0], ["In", "2c", "1/3", "2/3", 0.25], ["Pa", "2d", "2/3", "1/3", 0.25], ["Cl", "12i", 0.0477, 0.3852, 0.6234]], "relaxed_in": "r²SCAN+rVV10", "starting_structure": "a calculated one from the Alexandria database"}, "values": {"filled_shells": {"Tl 6s": {"electrons_per_atom": 2.0, "centre_eV": -5.15, "lower_mark_eV": -6.5, "upper_mark_eV": -2.8}, "Tl 6p": {"electrons_per_atom": 0.6, "centre_eV": null, "lower_mark_eV": null, "upper_mark_eV": -3.8}, "In 5s": {"electrons_per_atom": 2.0, "centre_eV": -3.24, "lower_mark_eV": -5.8, "upper_mark_eV": -1.8}, "In 5p": {"electrons_per_atom": 0.7, "centre_eV": null, "lower_mark_eV": null, "upper_mark_eV": -3.8}, "Pa 6d": {"electrons_per_atom": 2.1, "centre_eV": null, "lower_mark_eV": null, "upper_mark_eV": -3.8}, "Pa 5f": {"electrons_per_atom": 1.8, "centre_eV": -1.55, "lower_mark_eV": -4.2, "upper_mark_eV": 0.0}, "Cl 3p": {"electrons_per_atom": 5.3, "centre_eV": -4.15, "lower_mark_eV": -5.4, "upper_mark_eV": -3.2}}, "shares_within_0.3_eV_of_the_valence_band_top_percent": {"Pa 5f": 100}, "shares_within_0.3_eV_of_the_conduction_band_bottom_percent": {"Pa 5f": 86, "Cl 3p": 9, "Tl 6p": 2, "the rest": 3}, "shares_of_the_highest_filled_state_percent": {"Pa 5f": 100}, "shares_of_the_lowest_empty_state_percent": {"Pa 5f": 85, "Cl 3p": 7, "Tl 6p": 4, "the rest": 4}, "other_spins_edge_below_the_valence_band_top_eV": 1.74, "other_spins_edge_above_the_conduction_band_bottom_eV": 0.34, "top_and_bottom_have_opposite_spins": false}, "ground_state": {"method": "r²SCAN+rVV10", "program": "our DFT code", "energy_above_hull_meV_per_atom": 36, "magnetic_order": "ferromagnetic", "kind_of_order_is_decided_in_this_method": false}, "notes_on_the_results": {"notes": ["Part of Tl 6p lies far down, among the s bands, which pull its lower mark down to −16.2 eV, and can pull its centre too, which comes out at −6.61 eV, so neither is given as a value.", "Part of In 5p lies far down, among the s bands, which pull its lower mark down to −16.1 eV, and can pull its centre too, which comes out at −6.20 eV, so neither is given as a value.", "Part of Pa 6d lies far down, among the s bands, which pull its lower mark down to −16.5 eV, and can pull its centre too, which comes out at −6.97 eV, so neither is given as a value.", "The remaining notes are on the crystal's structure and ground state.", "The ground state's moments on protactinium are the spins alone, without the orbital moments that spin–orbit coupling brings. The real moments on protactinium, and their order, may be quite different, or they may vanish.", "The magnetic order is undecided, since the lowest states are too close to rank with confidence. The spins lie 7.4 Å or more apart and hardly couple, so they would be paramagnetic at all but the lowest temperatures."]}, "run_times": {"this_property": ["Our DFT code, r²SCAN+rVV10 single point with density of states (18 atoms, 48 k-points, 405-point k-mesh for the density of states, spin-polarised): 2.0 min on 16 vCPUs (Intel Xeon)."]}}